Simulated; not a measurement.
{"formula": "Y2ZnSi3", "space_group": "Imm2", "property": "optical response and colour of a metal", "method": {"name": "r²SCAN", "program": "dft", "known_error": "In our tests on 21 metals, its reflectance near 633 nm missed the measured one by 4 percentage points in the median, but by 19 to 28 in copper, TiN and AuAl₂, and in an earlier test by 38 in VN."}, "notes": ["The spectrum is that of independent particles, without local fields or spin–orbit coupling. The free electrons' damping isn't calculated, but taken as 0.1 eV. The transitions between bands are smeared by 0.1 eV, and their lifetimes, which would smooth peaks and dips, are left out.", "A reflectance is a flat surface's at normal incidence, and the colour is that of its mirror reflection in daylight. They and ε are means over polarisations. The film is free-standing and has that mean ε, and the sunlight is AM1.5G. The sphere is far smaller than the wavelength, and a value for a range is a mean over photon energy.", "The lowest plasmon is taken as the first energy at which ε₁ rises through zero with an ε₂ under 2, or under 5 if that zero is sharp. The strongest peak of energy loss can lie far higher. Over 8 eV ε₁ often grazes zero, so the plasmon can be many eV wide, and another zero could have counted. Its energy hasn't been tested against measurement."], "structure": {"cell": {"a": 4.079, "b": 4.079, "c": 13.797}, "sites": [["Y", "2a", 0, 0, 0], ["Y", "2b", 0, 0.5, 0.2584], ["Zn", "2a", 0, 0, 0.5899], ["Si", "2a", 0, 0, 0.422], ["Si", "2b", 0, 0.5, 0.6713], ["Si", "2b", 0, 0.5, 0.8383]], "relaxed_in": "r²SCAN", "starting_structure": "a calculated one from the Alexandria database"}, "values": {"unscreened_plasma_energy_of_free_electrons_eV": 2.87, "least_unscreened_plasma_energy_over_polarisations_eV": 2.56, "polarisation_of_plasmon_and_onset": "along a", "lowest_plasmon_eV": 15.52, "interband_onset_eV": null, "reflectance_percent": {"450 nm": 50, "550 nm": 53, "633 nm": 53, "650 nm": 54}, "permittivity_at_633_nm": {"ε1": 0.34, "ε2": 19}, "interband_ε2": {"0.5 eV": 57, "0.75 eV": 43, "1 eV": 36, "1.25 eV": 36, "1.5 eV": 29, "2 eV": 19, "3 eV": 14, "5 eV": 8.9}, "colour_CIELAB": {"L*": 78, "a*": -1, "b*": 3, "C*": 3}, "sunlight_absorbed_by_an_opaque_piece_percent": 43, "daylight_through_a_10_nm_film_percent": 24, "width_of_hyperbolic_range_eV": 0.0, "absorption_of_a_small_sphere_in_water_um2_per_um3": {"400 to 700 nm": 15, "700 to 1350 nm": 4.5}, "mean_interband_ε2_from_800_to_2500_nm": 39}, "ground_state": {"method": "r²SCAN", "program": "dft", "energy_above_hull_meV_per_atom": 0, "magnetic_order": "none"}, "notes_on_the_results": {"notes": ["The free electrons' plasma energy is 2.87 eV (3.2 along a, 2.6 along b and 2.7 along c). The plasmon is given for light polarised along a, where the crystal conducts best. With the transitions between bands, the lowest plasmon lies at 15.52 eV, where that polarisation's ε₁ rises through zero and ε₂, with the free electrons' part, is 0.20.", "For light polarised along a, the ε₂ of the transitions between bands is already over 1 at 0.3 eV, the lowest energy that is looked at, so no onset is given. A clear window, in which it stays under 1 just above the plasmon, is looked for only where the plasmon lies under 5 eV.", "At 633 nm, by axis, ε is −5.4 + 20i along a, 1.7 + 19i along b and 4.7 + 18i along c. Depending on the polarisation, it reflects 59% along a, 52% along b and 49% along c, a contrast of 11 points by the unrounded values.", "The absorption of a small sphere of it in water has no strong, clear peak between 0.5 and 5 eV, but rises to 59 μm² per μm³ by 5 eV. The sphere's plasmon needs ε₁ near −3.5 and a small ε₂.", "From 0.43 eV to 4.44 eV, ε₁ is negative for one polarisation and positive for another. But to count as hyperbolic it has to be larger in size than ε₂ in both, and no such range is 0.05 eV wide. Within that stretch it comes nearest at 1.97 eV, where ε is −5.2 + 20i along a, 1.7 + 19i along b and 4.8 + 18i along c."]}, "run_times": {"this_property": ["r²SCAN single point with independent-particle optics (6 atoms, 512 k-points, 44 empty bands, k·p interpolation between the k-points): 8.5 min on 4 vCPUs (AMD EPYC)."]}}